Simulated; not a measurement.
{"formula": "GaAl3O6", "space_group": "R-3", "property": "vacancy", "of": {"defect": "Al vacancy", "site": ["Al", "6c", 0, 0, 0.4272], "charge": 0}, "method": {"name": "r²SCAN supercell, relaxed in a fixed cell", "program": "dft", "known_error": "In 25 pure metals the vacancy's energy was 0.3 eV from the measured one on average and up to 1.1 eV off, and five vacancies other than O's in compounds with a gap were 0.2 to 1.1 eV too low; no alloy or metallic compound was checked, and of magnetic compounds only two oxides, whose O vacancies were 0.3 and 0.9 eV too high."}, "notes": ["It is in a supercell of 140 atoms that repeats every 11.4 Å.", "In the compound the chemical potential of Al is at most its element's, and wherever it is lower, the vacancy costs less by as much.", "Only the neutral defect was calculated, though in a crystal with a gap a charged one may cost less.", "An element's sites are numbered in the order in which the structure lists them.", "The remaining notes are on the crystal's structure and ground state.", "The gap in r²SCAN is typically 20 to 30% too narrow, by our tests."], "caution": "Some of these results are doubtful; see the notes after them.", "values": {"formation_energy_with_its_atom_put_in_its_element_eV": 12.75, "the_same_with_no_atom_moved_eV": 14.27, "element_as": "fcc Al (space group Fm-3m)", "change_of_net_moment_muB": 3.0}, "structure": {"cell": {"a": 4.816, "c": 26.233}, "sites": [["Ga", "6c", 0, 0, 0.0722], ["Al", "6c", 0, 0, 0.1751], ["Al", "6c", 0, 0, 0.3246], ["Al", "6c", 0, 0, 0.4272], ["O", "18f", 0.0011, 0.3114, 0.1259], ["O", "18f", 0.0115, 0.7051, 0.3746]], "relaxed_in": "r²SCAN", "starting_structure": "an ordered model of a disordered alloy, made by putting other elements into a structure from the Materials Project or the Crystallography Open Database and relaxing it with the learned potential PET-OMat"}, "ground_state": {"method": "r²SCAN", "program": "dft", "energy_above_hull_meV_per_atom": 13, "magnetic_order": "none"}, "notes_on_the_results": {"notes": ["Of the sites that DFT relaxed, the cheapest is Al3.", "Relaxing moves the nearest atoms: 6 O by 0.18 Å outwards on average.", "The crystal's gap in r²SCAN is 5.83 eV, and the vacancy leaves 1.0 empty states in it, about 0.7 eV above the valence band, and 2.0 empty states in it, about 1.0 eV above the valence band. Its filled levels lie up to about 0.3 eV above the valence band.", "Many real oxides, nitrides and halides trap a hole on one or two anions beside a cation's vacancy, and a functional without exact exchange tends to spread it. So such a vacancy's empty levels may lie much deeper in the gap, and nothing here shows that it is a shallow acceptor.", "A learned potential (PET-OMat) gave DFT its first guesses, and found no other low minimum by pushing the atoms around this vacancy. 12 further starting structures for DFT had a new bond between two of the vacancy's anions. Those gave no clearly lower form. Also relaxed: Al1 from its first guess, 0.20 eV higher (its largest move is Ga's 0.25 Å and its highest filled level lies about 0.4 eV above the valence band); Al2 from its first guess, 0.39 eV higher (its largest move is O's 0.21 Å and its highest filled level lies about 0.4 eV above the valence band); Al3 from a starting structure with bonded anions, 0.49 eV higher (its largest move is O's 1.61 Å, its shortest new contact is O–O at 1.37 Å and its highest filled level lies about 1.3 eV above the valence band); Al3 from a starting structure with bonded anions, 0.52 eV higher; Al1 from a starting structure with bonded anions, 0.59 eV higher; Al2 from a starting structure with bonded anions, 0.75 eV higher; Al1 from a starting structure with bonded anions, 0.85 eV higher; Al2 from a starting structure with bonded anions, 1.09 eV higher; Al3 from a starting structure with bonded anions, 1.51 eV higher; Al2 from a starting structure with bonded anions, 1.52 eV higher; Al3 from a starting structure with bonded anions, 1.73 eV higher; Al2 from a starting structure with bonded anions, 1.75 eV higher; and 1 more."]}, "run_times": {"this_property": ["The learned potential PET-OMat, relaxations of a supercell with a vacancy (139 atoms, 3 defect positions): 2.4 min on 16 vCPUs (AMD EPYC).", "r²SCAN relaxation in a fixed cell, 31 runs (9 k-points): from 41 s (139 atoms, 5 steps) to 5.5 min (139 atoms, spin-polarised, 12 steps) on 16 vCPUs (AMD EPYC), summing to 83 min.", "r²SCAN single point, 43 runs (139 atoms, spin-polarised): from 35 s to 2.5 min (both of those: 9 k-points) on 16 vCPUs (AMD EPYC), summing to 65 min.", "r²SCAN single point, 2 runs (20 atoms): 6 s (63 k-points) and 8 s (112 k-points) on 4 vCPUs (AMD EPYC).", "Together these used 40 vCPU-hours.", "Its runs, timed or not, include those on the perfect crystal, but not any shared ones behind its element's energy."]}}